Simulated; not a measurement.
{"material": "monolayer PtSe₂ on ZrN(100)", "family": "contacts to monolayer semiconductors", "design": {"channel": "PtSe2", "contact": "ZrN", "face": null}, "system": "monolayer PtSe₂ on ZrN(100)", "channel": "PtSe₂", "contact": "ZrN", "contact_structure": "rock salt", "contact_face": "(100)", "method": "One unstrained sheet on a slab of the contact, relaxed in r²SCAN+rVV10 by our DFT code, with 0.1 eV of Gaussian smearing, from a structure that the learned potential PET-MAD had chosen and relaxed. The free sheet's HSE06 band edges, with spin–orbit shifts from r²SCAN in VASP, are placed by the electrostatic potential at the sheet's innermost atoms. The values are the cells' weighted mean.", "check_against_measurements": {"summary": "Against published spectra of 18 monolayers on clean conductors (such as those of Bruix et al.), hole barriers were 0.20 eV off (root mean square, and 0.64 at worst), and the change from one channel to another 0.13 eV off, while three monolayer transistors' electron barriers (Xing et al. and Liu et al.) were 0.16 to 0.63 eV under the calculated ones. The change from one contact to another is much less sure: in those spectra it was 0.23 eV off, no better than predicting no change (0.20), and in devices, mostly of thicker flakes that were calculated as one sheet, it was 0.34 eV off against 0.42, a gain that rests on one laboratory's series, with only 5 of 14 large calculated changes measured at half their size or more. One more measured contact gave no result, as its relaxation didn't settle. A later comparison, with one spectrum each of MoSSe, WSSe, PtTe₂, phosphorene, arsenene and PbI₂ (such as that of Sakano et al.), was worse: their hole barriers were 0.38 eV off (0.73 for phosphorene), and a change of channel 0.41 eV, against 0.73 for predicting none. Beyond those, only the dichalcogenides of Mo and W, PtSe₂, InSe and GaSe were compared. The other properties, the metallic compounds and most of the other contacts weren't.", "properties": {"electron barrier": {"bar": "missed, with an error of 0.23 eV in a change of contact in spectra, against 0.20 for predicting no change, though it met the bar in devices and, over all the spectra, for a change of channel", "least_change_taken_as_resolved": "0.45 eV"}, "hole barrier": {"bar": "missed, with an error of 0.23 eV in a change of contact in spectra, against 0.20 for predicting no change, though it met the bar in devices and, over all the spectra, for a change of channel", "least_change_taken_as_resolved": "0.45 eV"}}, "failed": {"a barrier's change between two contacts, against spectra": "an error in a change of 0.23 eV, against a bar of 0.40 and 0.20 for predicting no change, though it beat that against devices"}}, "limits": "This is an ideal, clean and static contact to an undoped sheet, unlike a metal that is evaporated straight onto one. The free sheet's edges are moved rigidly, which leaves out the contact's screening of the gap and the mixing of their states. Barriers read from transistors can be far lower. Only pure Fe, Co and Ni have spin, and no charge density wave is looked for, though a contact's free top layer can relax into one. The sheet can shift one thin slab's work function by up to about 0.3 eV.", "caution": "Some of these results are doubtful; see the notes after them.", "definitions": "The electron barrier is the sheet's conduction edge less the Fermi level, and the hole barrier the Fermi level less its valence edge. The spacing is between the two facing planes of atoms. The work of separation parts the two without letting either relax.", "free_sheet": {"structure": "1T", "lattice_A": [3.684, 3.684], "ionisation_energy_eV": 5.874, "electron_affinity_eV": 4.133}, "values": {"electron_barrier_eV": 0.635, "hole_barrier_eV": 1.106, "work_function_of_slab_underside_eV": 2.173, "vacuum_level_change_on_adding_sheet_eV": 2.514, "rigid_work_of_separation_J_per_m2": 1.621, "spacing_between_outer_planes_A": 2.782}, "cells": [{"contact_thickness": "4 planes", "contact_strains": [-0.0039, -0.0141], "area_A2": 82.29, "weight": 0.5, "values": {"electron_barrier_eV": 0.671, "hole_barrier_eV": 1.07, "work_function_of_slab_underside_eV": 2.141, "vacuum_level_change_on_adding_sheet_eV": 2.574, "rigid_work_of_separation_J_per_m2": 1.7, "spacing_between_outer_planes_A": 2.774}, "largest_force_eV_per_A": 0.036, "structure_from_learned_potential": {"cell_A": [[0.0, 6.382, 0.0], [-12.896, -3.191, 0.0], [0.0, 0.0, 26.46]], "symbols": ["Pt", "Se", "Se", "Pt", "Se", "Se", "Pt", "Se", "Se", "Pt", "Se", "Se", "Pt", "Se", "Se", "Pt", "Se", "Se", "Pt", "Se", "Se", "Zr", "Zr", "Zr", "Zr", "Zr", "Zr", "Zr", "Zr", "N", "N", "N", "N", "N", "N", "N", "N", "Zr", "Zr", "Zr", "Zr", "Zr", "Zr", "Zr", "Zr", "N", "N", "N", "N", "N", "N", "N", "N", "Zr", "Zr", "Zr", "Zr", "Zr", "Zr", "Zr", "Zr", "N", "N", "N", "N", "N", "N", "N", "N", "Zr", "Zr", "Zr", "Zr", "Zr", "Zr", "Zr", "Zr", "N", "N", "N", "N", "N", "N", "N", "N"], "positions_A": [[-13.327, 5.304, 18.091], [-13.326, 7.417, 19.458], [-11.536, 6.424, 16.749], [-9.644, 5.302, 18.056], [-9.646, 7.406, 19.442], [-7.747, 6.421, 16.751], [-11.49, 8.502, 18.115], [-11.478, 10.639, 19.43], [-9.649, 9.538, 16.783], [-5.961, 5.304, 18.095], [-5.965, 7.419, 19.46], [-4.059, 6.392, 16.782], [-7.799, 8.501, 18.115], [-7.812, 10.638, 19.431], [-5.994, 9.56, 16.79], [-2.279, 5.307, 18.118], [-2.272, 7.434, 19.457], [-0.408, 6.367, 16.789], [-4.115, 8.497, 18.118], [-4.121, 10.622, 19.459], [-2.341, 9.585, 16.78], [-0.019, -0.003, 13.996], [-3.257, -0.001, 14.0], [-6.478, -0.001, 13.994], [-9.675, -0.003, 13.976], [0.028, 3.19, 13.991], [-3.189, 3.19, 13.999], [-6.425, 3.188, 13.997], [-9.669, 3.186, 13.994], [-11.28, -1.608, 13.957], [-1.606, 1.591, 13.965], [-4.833, 1.598, 13.966], [-8.058, 1.607, 13.954], [-11.281, 1.608, 13.952], [-1.61, 4.79, 13.966], [-4.837, 4.783, 13.967], [-8.06, -1.608, 13.958], [-11.284, 1.595, 11.66], [-1.612, 4.786, 11.66], [-4.836, 4.786, 11.66], [-8.06, -1.595, 11.66], [-11.284, -1.595, 11.66], [-1.612, 1.595, 11.66], [-4.836, 1.595, 11.66], [-8.06, 1.595, 11.66], [-9.672, 3.191, 11.774], [-12.896, 3.191, 11.774], [-3.224, 0.0, 11.774], [-6.448, 0.0, 11.774], [-9.672, 0.0, 11.774], [-12.896, 0.0, 11.774], [-3.224, 3.191, 11.774], [-6.448, 3.191, 11.774], [-9.672, 0.0, 9.421], [-12.896, 0.0, 9.421], [-3.224, 3.191, 9.421], [-6.448, 3.191, 9.421], [-9.672, 3.191, 9.421], [-12.896, 3.191, 9.421], [-3.224, 0.0, 9.421], [-6.448, 0.0, 9.421], [-8.06, 1.595, 9.348], [-11.284, 1.595, 9.348], [-1.612, 4.786, 9.348], [-4.836, 4.786, 9.348], [-8.06, -1.595, 9.348], [-11.284, -1.595, 9.348], [-1.612, 1.595, 9.348], [-4.836, 1.595, 9.348], [-8.06, -1.595, 7.207], [-11.284, -1.595, 7.207], [-1.612, 1.595, 7.207], [-4.836, 1.595, 7.207], [-8.06, 1.595, 7.207], [-11.284, 1.595, 7.207], [-1.612, 4.786, 7.207], [-4.836, 4.786, 7.207], [-6.448, 0.0, 7.0], [-9.672, 0.0, 7.0], [0.0, 3.191, 7.0], [-3.224, 3.191, 7.0], [-6.448, 3.191, 7.0], [-9.672, 3.191, 7.0], [0.0, 6.382, 7.0], [-3.224, 0.0, 7.0]]}, "structure_after_dft": {"cell_A": [[0.0, 6.382, 0.0], [-12.896, -3.191, 0.0], [0.0, 0.0, 26.46]], "symbols": ["Pt", "Se", "Se", "Pt", "Se", "Se", "Pt", "Se", "Se", "Pt", "Se", "Se", "Pt", "Se", "Se", "Pt", "Se", "Se", "Pt", "Se", "Se", "Zr", "Zr", "Zr", "Zr", "Zr", "Zr", "Zr", "Zr", "N", "N", "N", "N", "N", "N", "N", "N", "Zr", "Zr", "Zr", "Zr", "Zr", "Zr", "Zr", "Zr", "N", "N", "N", "N", "N", "N", "N", "N", "Zr", "Zr", "Zr", "Zr", "Zr", "Zr", "Zr", "Zr", "N", "N", "N", "N", "N", "N", "N", "N", "Zr", "Zr", "Zr", "Zr", "Zr", "Zr", "Zr", "Zr", "N", "N", "N", "N", "N", "N", "N", "N"], "positions_A": [[-13.307, 5.244, 18.092], [-13.321, 7.363, 19.435], [-11.532, 6.384, 16.696], [-9.637, 5.224, 18.05], [-9.633, 7.338, 19.396], [-7.723, 6.379, 16.704], [-11.482, 8.454, 18.083], [-11.466, 10.557, 19.433], [-9.634, 9.486, 16.75], [-5.959, 5.248, 18.1], [-5.945, 7.37, 19.442], [-4.047, 6.352, 16.756], [-7.782, 8.454, 18.086], [-7.809, 10.558, 19.433], [-5.971, 9.521, 16.759], [-2.272, 5.258, 18.114], [-2.244, 7.379, 19.451], [-0.403, 6.324, 16.759], [-4.099, 8.449, 18.116], [-4.128, 10.568, 19.453], [-2.328, 9.545, 16.75], [-0.02, -0.011, 14.011], [-3.259, -0.006, 14.028], [-6.479, -0.001, 14.028], [-9.674, -0.002, 14.007], [0.027, 3.19, 14.025], [-3.188, 3.186, 14.028], [-6.426, 3.181, 14.014], [-9.67, 3.178, 14.0], [-11.276, -1.601, 13.908], [-1.599, 1.599, 13.916], [-4.831, 1.604, 13.919], [-8.062, 1.608, 13.909], [-11.283, 1.609, 13.906], [-1.616, 4.795, 13.919], [-4.849, 4.791, 13.918], [-8.069, -1.6, 13.91], [-11.284, 1.595, 11.658], [-1.612, 4.786, 11.658], [-4.836, 4.786, 11.658], [-8.06, -1.595, 11.658], [-11.284, -1.595, 11.658], [-1.612, 1.595, 11.658], [-4.836, 1.595, 11.658], [-8.06, 1.595, 11.658], [-9.672, 3.191, 11.778], [-12.896, 3.191, 11.778], [-3.224, 0.0, 11.778], [-6.448, 0.0, 11.778], [-9.672, 0.0, 11.778], [-12.896, 0.0, 11.778], [-3.224, 3.191, 11.778], [-6.448, 3.191, 11.778], [-9.672, 0.0, 9.431], [-12.896, 0.0, 9.431], [-3.224, 3.191, 9.431], [-6.448, 3.191, 9.431], [-9.672, 3.191, 9.431], [-12.896, 3.191, 9.431], [-3.224, 0.0, 9.431], [-6.448, 0.0, 9.431], [-8.06, 1.595, 9.353], [-11.284, 1.595, 9.353], [-1.612, 4.786, 9.353], [-4.836, 4.786, 9.353], [-8.06, -1.595, 9.353], [-11.284, -1.595, 9.353], [-1.612, 1.595, 9.353], [-4.836, 1.595, 9.353], [-8.06, -1.595, 7.215], [-11.284, -1.595, 7.215], [-1.612, 1.595, 7.215], [-4.836, 1.595, 7.215], [-8.06, 1.595, 7.215], [-11.284, 1.595, 7.215], [-1.612, 4.786, 7.215], [-4.836, 4.786, 7.215], [-6.448, 0.0, 7.052], [-9.672, 0.0, 7.052], [0.0, 3.191, 7.052], [-3.224, 3.191, 7.052], [-6.448, 3.191, 7.052], [-9.672, 3.191, 7.052], [0.0, 6.382, 7.052], [-3.224, 0.0, 7.052]]}}, {"contact_thickness": "5 planes", "contact_strains": [-0.0039, -0.0141], "area_A2": 82.29, "weight": 0.5, "values": {"electron_barrier_eV": 0.599, "hole_barrier_eV": 1.143, "work_function_of_slab_underside_eV": 2.204, "vacuum_level_change_on_adding_sheet_eV": 2.455, "rigid_work_of_separation_J_per_m2": 1.541, "spacing_between_outer_planes_A": 2.791}, "largest_force_eV_per_A": 0.023, "structure_from_learned_potential": {"cell_A": [[0.0, 6.382, 0.0], [-12.896, -3.191, 0.0], [0.0, 0.0, 28.771]], "symbols": ["Pt", "Se", "Se", "Pt", "Se", "Se", "Pt", "Se", "Se", "Pt", "Se", "Se", "Pt", "Se", "Se", "Pt", "Se", "Se", "Pt", "Se", "Se", "Zr", "Zr", "Zr", "Zr", "Zr", "Zr", "Zr", "Zr", "N", "N", "N", "N", "N", "N", "N", "N", "Zr", "Zr", "Zr", "Zr", "Zr", "Zr", "Zr", "Zr", "N", "N", "N", "N", "N", "N", "N", "N", "Zr", "Zr", "Zr", "Zr", "Zr", "Zr", "Zr", "Zr", "N", "N", "N", "N", "N", "N", "N", "N", "Zr", "Zr", "Zr", "Zr", "Zr", "Zr", "Zr", "Zr", "N", "N", "N", "N", "N", "N", "N", "N", "Zr", "Zr", "Zr", "Zr", "Zr", "Zr", "Zr", "Zr", "N", "N", "N", "N", "N", "N", "N", "N"], "positions_A": [[-16.551, 2.114, 20.4], [-16.549, 4.227, 21.769], [-14.762, 3.235, 19.06], [-12.867, 2.112, 20.363], [-12.869, 4.215, 21.75], [-10.968, 3.231, 19.061], [-14.714, 5.311, 20.424], [-14.701, 7.45, 21.738], [-12.872, 6.347, 19.091], [-9.183, 2.115, 20.405], [-9.188, 4.23, 21.771], [-7.28, 3.203, 19.093], [-11.023, 5.311, 20.424], [-11.036, 7.448, 21.739], [-9.219, 6.37, 19.1], [-5.501, 2.117, 20.429], [-5.495, 4.245, 21.768], [-3.63, 3.176, 19.099], [-7.34, 5.308, 20.429], [-7.345, 7.433, 21.771], [-5.568, 6.396, 19.092], [-0.003, -0.003, 16.282], [-3.196, -0.001, 16.299], [-6.411, -0.001, 16.308], [-9.647, -0.002, 16.307], [0.003, 3.186, 16.304], [-3.244, 3.188, 16.306], [-6.482, 3.189, 16.309], [-9.702, 3.19, 16.302], [-11.282, -1.583, 16.269], [-1.609, 1.609, 16.267], [-4.834, 1.599, 16.283], [-8.061, 1.591, 16.286], [-11.284, 1.583, 16.277], [-1.608, 4.773, 16.276], [-4.83, 4.78, 16.284], [-8.056, -1.594, 16.284], [-11.284, 1.595, 13.991], [-1.612, 4.786, 13.991], [-4.836, 4.786, 13.991], [-8.06, -1.595, 13.991], [-11.284, -1.595, 13.991], [-1.612, 1.595, 13.991], [-4.836, 1.595, 13.991], [-8.06, 1.595, 13.991], [-9.672, 3.191, 14.051], [-12.896, 3.191, 14.051], [-3.224, 0.0, 14.051], [-6.448, 0.0, 14.051], [-9.672, 0.0, 14.051], [-12.896, 0.0, 14.051], [-3.224, 3.191, 14.051], [-6.448, 3.191, 14.051], [-9.672, 0.0, 11.693], [-12.896, 0.0, 11.693], [-3.224, 3.191, 11.693], [-6.448, 3.191, 11.693], [-9.672, 3.191, 11.693], [-12.896, 3.191, 11.693], [-3.224, 0.0, 11.693], [-6.448, 0.0, 11.693], [-8.06, 1.595, 11.701], [-11.284, 1.595, 11.701], [-1.612, 4.786, 11.701], [-4.836, 4.786, 11.701], [-8.06, -1.595, 11.701], [-11.284, -1.595, 11.701], [-1.612, 1.595, 11.701], [-4.836, 1.595, 11.701], [-8.06, -1.595, 9.414], [-11.284, -1.595, 9.414], [-1.612, 1.595, 9.414], [-4.836, 1.595, 9.414], [-8.06, 1.595, 9.414], [-11.284, 1.595, 9.414], [-1.612, 4.786, 9.414], [-4.836, 4.786, 9.414], [-6.448, 0.0, 9.373], [-9.672, 0.0, 9.373], [0.0, 3.191, 9.373], [-3.224, 3.191, 9.373], [-6.448, 3.191, 9.373], [-9.672, 3.191, 9.373], [0.0, 6.382, 9.373], [-3.224, 0.0, 9.373], [-6.448, 3.191, 7.21], [-9.672, 3.191, 7.21], [0.0, 0.0, 7.21], [-3.224, 0.0, 7.21], [-6.448, 0.0, 7.21], [-9.672, 0.0, 7.21], [0.0, 3.191, 7.21], [-3.224, 3.191, 7.21], [-4.836, 4.786, 7.0], [-8.06, -1.595, 7.0], [-11.284, -1.595, 7.0], [-1.612, 1.595, 7.0], [-4.836, 1.595, 7.0], [-8.06, 1.595, 7.0], [-11.284, 1.595, 7.0], [-1.612, 4.786, 7.0]]}, "structure_after_dft": {"cell_A": [[0.0, 6.382, 0.0], [-12.896, -3.191, 0.0], [0.0, 0.0, 28.771]], "symbols": ["Pt", "Se", "Se", "Pt", "Se", "Se", "Pt", "Se", "Se", "Pt", "Se", "Se", "Pt", "Se", "Se", "Pt", "Se", "Se", "Pt", "Se", "Se", "Zr", "Zr", "Zr", "Zr", "Zr", "Zr", "Zr", "Zr", "N", "N", "N", "N", "N", "N", "N", "N", "Zr", "Zr", "Zr", "Zr", "Zr", "Zr", "Zr", "Zr", "N", "N", "N", "N", "N", "N", "N", "N", "Zr", "Zr", "Zr", "Zr", "Zr", "Zr", "Zr", "Zr", "N", "N", "N", "N", "N", "N", "N", "N", "Zr", "Zr", "Zr", "Zr", "Zr", "Zr", "Zr", "Zr", "N", "N", "N", "N", "N", "N", "N", "N", "Zr", "Zr", "Zr", "Zr", "Zr", "Zr", "Zr", "Zr", "N", "N", "N", "N", "N", "N", "N", "N"], "positions_A": [[-16.541, 2.054, 20.407], [-16.543, 4.18, 21.754], [-14.76, 3.183, 19.024], [-12.864, 2.043, 20.373], [-12.865, 4.158, 21.727], [-10.964, 3.18, 19.031], [-14.711, 5.254, 20.403], [-14.694, 7.369, 21.748], [-12.864, 6.292, 19.079], [-9.184, 2.056, 20.41], [-9.183, 4.183, 21.758], [-7.284, 3.156, 19.075], [-11.014, 5.254, 20.405], [-11.027, 7.369, 21.748], [-9.203, 6.32, 19.083], [-5.5, 2.065, 20.422], [-5.485, 4.187, 21.764], [-3.631, 3.125, 19.084], [-7.331, 5.254, 20.424], [-7.343, 7.376, 21.765], [-5.553, 6.351, 19.07], [-0.002, -0.0, 16.268], [-3.192, 0.002, 16.292], [-6.409, -0.001, 16.3], [-9.648, -0.006, 16.293], [0.002, 3.182, 16.283], [-3.245, 3.186, 16.291], [-6.486, 3.19, 16.299], [-9.706, 3.192, 16.293], [-11.284, -1.578, 16.25], [-1.611, 1.614, 16.248], [-4.838, 1.606, 16.259], [-8.067, 1.599, 16.261], [-11.288, 1.589, 16.257], [-1.607, 4.778, 16.256], [-4.828, 4.789, 16.261], [-8.056, -1.586, 16.259], [-11.284, 1.595, 13.996], [-1.612, 4.786, 13.996], [-4.836, 4.786, 13.996], [-8.06, -1.595, 13.996], [-11.284, -1.595, 13.996], [-1.612, 1.595, 13.996], [-4.836, 1.595, 13.996], [-8.06, 1.595, 13.996], [-9.672, 3.191, 14.026], [-12.896, 3.191, 14.026], [-3.224, 0.0, 14.026], [-6.448, 0.0, 14.026], [-9.672, 0.0, 14.026], [-12.896, 0.0, 14.026], [-3.224, 3.191, 14.026], [-6.448, 3.191, 14.026], [-9.672, 0.0, 11.693], [-12.896, 0.0, 11.693], [-3.224, 3.191, 11.693], [-6.448, 3.191, 11.693], [-9.672, 3.191, 11.693], [-12.896, 3.191, 11.693], [-3.224, 0.0, 11.693], [-6.448, 0.0, 11.693], [-8.06, 1.595, 11.703], [-11.284, 1.595, 11.703], [-1.612, 4.786, 11.703], [-4.836, 4.786, 11.703], [-8.06, -1.595, 11.703], [-11.284, -1.595, 11.703], [-1.612, 1.595, 11.703], [-4.836, 1.595, 11.703], [-8.06, -1.595, 9.413], [-11.284, -1.595, 9.413], [-1.612, 1.595, 9.413], [-4.836, 1.595, 9.413], [-8.06, 1.595, 9.413], [-11.284, 1.595, 9.413], [-1.612, 4.786, 9.413], [-4.836, 4.786, 9.413], [-6.448, 0.0, 9.401], [-9.672, 0.0, 9.401], [0.0, 3.191, 9.401], [-3.224, 3.191, 9.401], [-6.448, 3.191, 9.401], [-9.672, 3.191, 9.401], [0.0, 6.382, 9.401], [-3.224, 0.0, 9.401], [-6.448, 3.191, 7.222], [-9.672, 3.191, 7.222], [0.0, 0.0, 7.222], [-3.224, 0.0, 7.222], [-6.448, 0.0, 7.222], [-9.672, 0.0, 7.222], [0.0, 3.191, 7.222], [-3.224, 3.191, 7.222], [-4.836, 4.786, 7.047], [-8.06, -1.595, 7.047], [-11.284, -1.595, 7.047], [-1.612, 1.595, 7.047], [-4.836, 1.595, 7.047], [-8.06, 1.595, 7.047], [-11.284, 1.595, 7.047], [-1.612, 4.786, 7.047]]}}], "notes_on_the_results": {"notes": ["the sheet is chemically bound, by over 1 J/m², so mixed states may lie in its gap, and the barriers only say where the free sheet's edges would lie"]}, "run_times": ["starting structure from the learned potential PET-MAD, 2 runs (85 to 101 atoms): 42 to 52 s each on 16 vCPUs (AMD EPYC).", "r²SCAN+rVV10 relaxation in our DFT code (85 atoms): 294 s on 16 vCPUs (AMD EPYC).", "r²SCAN+rVV10 single point in our DFT code, 2 runs (85 to 101 atoms): 82 to 146 s each on 60 vCPUs (AMD EPYC, Intel Xeon).", "r²SCAN+rVV10 single points on the whole and its two parts in our DFT code (85 atoms): 253 s on 16 vCPUs (Intel Xeon).", "r²SCAN+rVV10 relaxation in our DFT code (101 atoms): 244 s on 60 vCPUs (Intel Xeon).", "r²SCAN+rVV10 single points on the whole and its two parts in our DFT code (101 atoms): 340 s on 60 vCPUs (Intel Xeon)."]}